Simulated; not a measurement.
{"film": "amorphous In₂O₃", "defect": "one added H", "method": "Plane-wave PAW DFT in VASP 6.6.1, with the potentials In_d, Ga_d_GW, Zn, O and H, at 450 eV, in a periodic amorphous cell of about 72 metal atoms, made self-consistent at the one k-point (¼, ¼, ¼). Each run begins with a rough one in PBEsol, which in a charged cell gives a BRMIX warning, as it starts from neutral atoms. Every run is a single point at a structure that r²SCAN relaxed in our DFT code, in a cell that a learned potential had quenched. A defect's structure is a minimum from a search about one site. It needn't be the lowest there, nor its charge the stable one. The cell has one defect for about 100 O, and a uniform background cancels any charge. Its O are matched to the perfect film's by the least movement, which also names any vacant site, and a distance from the defect is from the nearest of that site and its H. The O K edge is the absorption of X-rays by one O's 1s electron, in the dipole approximation, as the mean of three polarisations. The cell is made self-consistent, without spin, with a whole 1s electron or half of one taken from that O and from the cell, in the meta-GGA r²SCAN or LAK. With that density held, the empty levels are found at four special k-points. A line's energy is its level, plus the cost in total energy of the whole hole in the same functional, plus one constant for each method, which puts crystalline ZnO's highest peak at 537.6 eV, the median of seven published spectra, which span 1.1 eV. Lines are Gaussians, 1 eV wide at half height, and there are no vibrations or excitations of a second electron. Everything is for 528 to 548 eV. The edge is where the cross-section first reaches 0.25 Mb, the mean energy is weighted by it, and a peak is a maximum that stands out by 3% of the highest. An initial-state shift is the depth of r²SCAN's 1s level with no hole, less the mean in the perfect cell. For that, the levels of the half of the atoms that lie furthest from the defect are aligned with the perfect cell's. The O is the hydroxyl's, or at a vacancy the one within 4 Å whose level the vacancy changes most, up or down. It's compared with the O at the same site of the perfect film. A film's spectrum would be the mean over all its O. The initial-state shifts aren't corrected for the charged defect's periodic images or background. In, Ga and Zn count as bonded to O within 2.65, 2.35 and 2.5 Å, and to H within 2.45, 2.2 and 2.25, and H to O within 1.3.", "film's_making": "The film is modelled by 7 cubic, periodic and stoichiometric cells of 180 atoms, with no surface and no hydrogen of their own. A learned potential cooled each from a melt, at 30 K/ps from 1,900 to 700 K, at no pressure. Most compositions were cooled more slowly, but those like this one then tend to crystallise. 5 more of this film's cells were dropped for beginning to crystallise. r²SCAN relaxed the cells to zero pressure, though a cube keeps a shear stress of about 1 GPa, and aged them: it put a vacancy (neutral, and +2) or a proton at each O, or a hydride beside each metal atom, relaxed, undid that and relaxed again, and kept any form that was over 0.04 eV lower with no O–O or metal–metal bond. A wider search can still find lower ones. A sputtered or ALD film isn't made so, and its structure may differ.", "known_errors": "At three sites in r²SCAN with a whole hole, a 3×3×3 mesh in place of the four k-points changed the cross-section by 1% on average, and moved the edge and peaks by at most 0.1 eV, though a faint peak can come or go. No larger cell was tried, and no second code has repeated a spectrum.", "lab_check": "Six measured peaks of crystalline β-Ga₂O₃, In₂O₃ and Mg(OH)₂ were compared with our nearest ones. On the scale that we had fixed beforehand, from the highest peaks of ZnO and MgO, r²SCAN's with a whole hole were 1.0 eV off on average, or 30% of the peaks' spacing, which misses our bar of 15%. That matched different peaks of MgO, so after seeing the spectra we set the scale here on ZnO alone. On it the miss is 0.5 eV (15%) with a whole hole in either functional, which is no fresh test. Half a hole does as well on the oxides, but gives no separate first peak in the hydroxide. The heights weren't checked, and we found no measured spectrum of a film like these or of a defect.", "series": "O K edges: added H atoms in amorphous In₂O₃", "cell": {"name": "cell 3, site 165", "atoms_with_no_defect": "In72 O108", "side_Å": 13.46, "film's_density_g/cm³": 6.77}, "charge": "+1", "hydrogen_is": "a hydroxyl", "atoms_within_4_Å_of_the_defect_or_described_below,_by_their_numbers_in_this_cell,_xyz_in_Å": "H 180: 0.00 0.00 0.00; O 165: 0.68 0.65 -0.30; O 131: -1.18 -1.20 0.75; In 43: 1.91 1.40 1.28; O 146: -2.02 1.69 0.56; In 71: -0.37 2.62 -0.56; In 8: -1.68 0.21 2.26; O 150: 0.26 1.28 2.70; In 59: 0.08 -2.69 1.44; In 57: 1.69 -1.41 -2.49; In 18: -3.09 1.03 -1.21; O 89: -0.11 -2.49 -2.42; O 118: -1.54 2.07 -2.39; O 123: -3.09 -0.98 -1.43; O 159: 0.93 3.33 1.07; O 124: -0.40 -1.22 3.39; O 98: 2.69 -2.37 -0.79; In 29: -3.30 -1.82 0.42; O 158: 3.01 0.14 -2.42; O 135: 3.17 -0.05 2.26; O 84: 2.09 -2.69 2.07", "about_this_form": ["The film doesn't go back once this defect is undone, so its changes include a lasting rearrangement."], "O": "atom 165", "is": "a hydroxyl's O", "neighbours_(and_how_many_O_each_metal_has)": "In at 2.14 Å (5 O), In at 2.25 Å (6 O); H at 0.989 Å", "from_the_defect_Å": 0.99, "in_the_perfect_film": "In at 2.09 Å (5 O), In at 2.12 Å (5 O), In at 2.21 Å (6 O)", "moved_from_there_Å": 0.18, "initial-state_shift_in_r²SCAN_eV": 0.55, "of_which_the_change_from_the_perfect_film_eV": 0.71, "absorption_in_the_perfect_film": {"cross-section_in_Mb_at_every_0.5_eV_from_528_eV": {"r²SCAN, whole hole": "0.00 0.00 0.00 0.01 0.04 0.14 0.31 0.48 0.59 0.70 0.84 0.92 0.77 0.61 0.62 0.73 0.84 0.80 0.69 0.66 0.65 0.58 0.53 0.50 0.48 0.46 0.43 0.35 0.29 0.29 0.31 0.32 0.30 0.26 0.23 0.23 0.26 0.28 0.28 0.28 0.29", "r²SCAN, half a hole": "0.00 0.00 0.01 0.04 0.11 0.22 0.34 0.44 0.53 0.66 0.87 0.96 0.85 0.76 0.76 0.87 0.99 0.94 0.90 0.91 0.82 0.75 0.68 0.65 0.65 0.65 0.54 0.41 0.36 0.37 0.38 0.37 0.33 0.29 0.27 0.29 0.30 0.29 0.28 0.30 0.33", "LAK, whole hole": "0.00 0.00 0.00 0.01 0.05 0.15 0.34 0.49 0.58 0.69 0.83 0.92 0.77 0.61 0.62 0.71 0.80 0.78 0.67 0.64 0.64 0.57 0.52 0.49 0.47 0.45 0.42 0.36 0.30 0.29 0.31 0.31 0.28 0.25 0.23 0.23 0.25 0.28 0.27 0.27 0.29"}, "peaks_in_eV_(and_Mb)": {"r²SCAN, whole hole": "533.4 (0.92), 536.1 (0.85), 543.3 (0.32)", "r²SCAN, half a hole": "533.4 (0.97), 536.0 (0.99)", "LAK, whole hole": "533.4 (0.92), 536.1 (0.81)"}, "edge_eV": {"r²SCAN, whole hole": 530.83, "r²SCAN, half a hole": 530.61, "LAK, whole hole": 530.78}, "mean_energy_eV": {"r²SCAN, whole hole": 537.7, "r²SCAN, half a hole": 537.81, "LAK, whole hole": 537.65}}, "absorption_with_the_defect": {"cross-section_in_Mb_at_every_0.5_eV_from_528_eV": {"r²SCAN, whole hole": "0.00 0.00 0.00 0.00 0.00 0.00 0.02 0.05 0.12 0.22 0.32 0.43 0.55 0.70 0.72 0.59 0.61 0.87 1.26 1.47 1.29 0.95 0.86 0.86 0.77 0.69 0.58 0.49 0.45 0.44 0.40 0.36 0.34 0.34 0.31 0.26 0.22 0.23 0.27 0.29 0.29", "r²SCAN, half a hole": "0.00 0.00 0.00 0.00 0.00 0.01 0.04 0.09 0.16 0.23 0.30 0.37 0.52 0.70 0.68 0.56 0.58 0.68 0.79 0.96 1.07 1.00 0.99 1.04 1.11 1.16 1.12 0.97 0.80 0.65 0.54 0.48 0.46 0.44 0.37 0.29 0.27 0.30 0.32 0.32 0.31", "LAK, whole hole": "0.00 0.00 0.00 0.00 0.00 0.00 0.01 0.04 0.11 0.21 0.31 0.42 0.54 0.70 0.77 0.65 0.62 0.83 1.19 1.45 1.33 0.96 0.80 0.81 0.74 0.67 0.59 0.50 0.45 0.45 0.42 0.36 0.33 0.33 0.31 0.27 0.22 0.22 0.25 0.28 0.29"}, "peaks_in_eV_(and_Mb)": {"r²SCAN, whole hole": "534.8 (0.74), 537.5 (1.47)", "r²SCAN, half a hole": "534.7 (0.72), 537.9 (1.07), 540.6 (1.16)", "LAK, whole hole": "534.9 (0.77), 537.6 (1.47)"}, "edge_eV": {"r²SCAN, whole hole": 532.65, "r²SCAN, half a hole": 532.63, "LAK, whole hole": 532.7}, "mean_energy_eV": {"r²SCAN, whole hole": 538.93, "r²SCAN, half a hole": 539.53, "LAK, whole hole": 538.93}}, "change_from_the_perfect_film_eV": {"edge": {"r²SCAN, whole hole": 1.82, "r²SCAN, half a hole": 2.02, "LAK, whole hole": 1.92}, "mean energy": {"r²SCAN, whole hole": 1.23, "r²SCAN, half a hole": 1.72, "LAK, whole hole": 1.28}}, "run_times": ["r²SCAN ground state, with core levels and field gradients, in VASP, 2 runs (180 to 181 atoms): 461 to 777 s each on 16 vCPUs (AMD EPYC, Intel Xeon).", "r²SCAN single point with a core hole, and its absorption at that density, in VASP, 2 runs (180 to 181 atoms): 2,223 to 2,604 s each on 16 vCPUs (AMD EPYC, Intel Xeon).", "r²SCAN single point with half a core hole, and its absorption at that density, in VASP, 2 runs (180 to 181 atoms): 2,053 to 2,196 s each on 16 vCPUs (AMD EPYC, Intel Xeon).", "LAK single point with a core hole, and its absorption at that density, in VASP, 2 runs (180 to 181 atoms): 2,260 to 3,331 s each on 16 vCPUs (Intel Xeon).", "LAK ground state, with core levels and field gradients, in VASP, 2 runs (180 to 181 atoms): 768 to 860 s each on 16 vCPUs (AMD EPYC, Intel Xeon)."]}